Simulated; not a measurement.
{"material": "amorphous Al₇₈Si₂₂ oxynitride with 50% N", "nominal_atomic_percent": {"Al": 34.09, "N": 28.15, "O": 28.15, "Si": 9.62}, "how_its_cells_were_made": "The learned potential PET-MAD-S 1.6 cooled 6 melts of about 102 atoms (starting temperature 3800 to 4300 K) at 83 to 94 K/ps, with its pressure corrected to DFT's, to 45% of their starting temperature, and then to 300 K in a few ps. VASP, in r²SCAN+rVV10 without spin, then relaxed each glass's atoms and volume at 0 K. Springs kept the hot anions from pairing. So fast a quench leaves more disorder than a real glass has, and the composition may really crystallise or unmix.", "cells": 6, "density": {"method": "The volume that VASP's r²SCAN+rVV10 gave after the learned potential's quench.", "known_error": "It was 4% from the measured density (root mean square) in 45 oxide glasses and dense films.", "g_per_cm3": 3.1}, "thermal_conductivity": {"method": "Calculated by the harmonic theory of Allen and Feldman, in r²SCAN+rVV10 without spin, by our plane-wave PAW DFT code. That relaxed each cell's atoms again at its volume, to 0.003 eV/Å, and found its force constants by perturbation theory, at 500 eV and Γ. They were interpolated to 4×4×4 wavevectors, with the long-ranged forces of the Born charges. A mode's diffusivity sums its couplings to the others by the heat flux, and we gave that sum's delta function a Gaussian's standard deviation of 1.6 to 1.7 meV, which is four spacings of the lower half of the modes. The modes have Bose–Einstein statistics, and the structure is frozen at every temperature. Anharmonicity, the long free paths of sound waves, any electrons' heat and a film's interfaces are left out.", "known_error": "It usually reads low, and it failed its check on films. For about 55 bulk oxide glasses at room temperature, it gave a median 0.8 of the measured value, and 0.65 to 1.1 for eight in ten. About a quarter of those were measured as diffusivities, which we multiplied by our own heat capacities. For 19 oxide and nitride films the median was 0.8 too, but that range was 0.5 to 1.6, and it predicted the changes between one laboratory's films no better than assuming none. In–Zn and In–Ga–Zn oxides read 0.45 to 0.75, and no oxide of Hf or Zr could be checked. Other temperatures are nearly unchecked, and the cold values can be much lower still, as Si₃N₄'s was at 100 K.", "numerical_tests": "In tests on three to fourteen oxide cells each, other k-points, a higher cutoff or HSE06 moved the value at 300 K by under 2%. Twice the atoms moved Al₂O₃'s by 2%, and SiO₂'s by −1 ± 8%. VASP's force constants, with our own sum, agreed within 3% in two cells.", "cautions": ["Some of these results are doubtful; see the notes after them."], "at_300_k_w_per_m_k": 1.49, "its_standard_error_over_the_cells": 0.03, "by_cell_at_300_k_w_per_m_k": {"1": 1.53, "2": 1.52, "3": 1.53, "4": 1.51, "5": 1.35, "6": 1.53}, "thermal_diffusivity_at_300_k_mm2_per_s": 0.639, "by_temperature_w_per_m_k": {"100 K": 0.548, "150 K": 0.892, "200 K": 1.16, "250 K": 1.35, "300 K": 1.49, "400 K": 1.68, "500 K": 1.79, "600 K": 1.85}, "notes_on_the_results": {"cautions": ["In every cell, halving or doubling the Gaussian changes the value at 100 K by 12 to 14%."]}}, "minimum_thermal_conductivity": {"method": "Cahill and Pohl's formula, for comparison, with the speeds of sound from Voigt's averages of VASP's r²SCAN+rVV10 elastic constants. For those a learned potential proposed how the ions follow a strain.", "known_error": "For about 75 oxides and nitrides, the value at 300 K was a median 1.0 times the measured one, and 0.7 to 1.6 for eight in ten. Such cells' Young's moduli average about a fifth under the measured ones, so the speeds are probably a tenth low.", "longitudinal_and_transverse_speeds_km_per_s": [8.96, 5.09], "at_300_k_w_per_m_k": 1.5, "at_high_temperature_w_per_m_k": 2.2}, "thermodynamics": {"method": "Our harmonic sums over the same r²SCAN+rVV10 modes of our DFT code, at constant volume.", "known_error": "They weren't checked against measurements. They leave out anharmonicity, expansion, the glass transition and the configurational entropy.", "heat_capacity_j_per_g_k": {"100 K": 0.196, "150 K": 0.365, "200 K": 0.519, "250 K": 0.649, "300 K": 0.755, "400 K": 0.904, "500 K": 0.997, "600 K": 1.06}, "vibrational_entropy_at_300_k_j_per_k_and_mole_of_atoms": 12.0, "zero_point_energy_mev_per_atom": 96.9}, "vibrations": {"method": "Our sums over the same harmonic r²SCAN+rVV10 modes and Allen–Feldman diffusivities of our DFT code, with the cells pooled. A participation ratio is 1 where all atoms share a mode's energy equally.", "known_error": "They weren't checked against measurements. In four cells of various glasses, VASP's wavenumbers agreed within about 5 cm⁻¹ (root mean square). So small a cell describes the lowest band poorly, and overstates a localised mode's participation ratio.", "columns": ["per cent of the modes", "their mean diffusivity in mm²/s", "per cent of the conductivity at 300 K", "their mean participation ratio at Γ", "per cent of the infrared intensity at Γ, by the Born charges of every cell"], "by_wavenumber_per_cm": {"0 to 100": [1.4, 1.989, 7.0, 0.22, 0.2], "100 to 200": [8.8, 0.913, 19.4, 0.46, 1.4], "200 to 300": [14.0, 0.77, 24.3, 0.48, 3.3], "300 to 400": [14.3, 0.702, 20.4, 0.48, 6.1], "400 to 500": [11.9, 0.583, 12.2, 0.47, 8.3], "500 to 600": [11.6, 0.449, 7.7, 0.43, 12.3], "600 to 700": [11.3, 0.307, 4.2, 0.36, 20.3], "700 to 800": [9.6, 0.257, 2.4, 0.27, 20.5], "800 to 900": [7.9, 0.247, 1.5, 0.21, 13.7], "900 to 1000": [5.3, 0.235, 0.7, 0.15, 7.2], "1000 to 1100": [2.9, 0.182, 0.2, 0.07, 4.8], "1100 to 1200": [1.0, 0.076, 0.0, 0.03, 1.9]}}, "dielectric_response": {"method": "Perturbation theory in r²SCAN+rVV10 by our DFT code, on a shifted 2×2×2 mesh, with the ions' part from the harmonic modes at Γ. One soft mode can dominate that part in a cell, so these are medians over every cell.", "known_error": "These weren't themselves checked against measurements. In 356 oxide cells both constants were a median 2% above those of a method in VASP, whose static constant erred by about 25% against measured oxides. That one was 1.6 to 1.8 times too high for five of nine films with much La or Zr, and only 0.4 to 0.6 of the four highest measured constants, those of Nb₂O₅, SrTa₂O₆, LaLuO₃ and a bismuth borate.", "electronic_dielectric_constant": 3.54, "static_dielectric_constant": 9.35, "mean_born_charges_e": {"Al": 2.74, "N": -2.33, "O": -2.04, "Si": 3.11}}, "run_times": ["r²SCAN+rVV10 relaxation, perturbation theory with a field and Allen–Feldman sums in our DFT code, 6 runs (96 to 103 atoms): 281 to 456 s each on 16 vCPUs (AMD EPYC)."]}